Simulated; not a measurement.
{"formula": "Pd8CuTe2", "space_group": "Immm", "property": "relaxed structure and formation energy", "method": {"name": "r²SCAN", "program": "dft", "known_error": "On alloys and other crystals with few anions or none in our tests, it missed measured formation enthalpies by 0.05 eV per atom and volumes by 1.5% on average. Its competing phases and elements may have used any of our builds. Put on one zero, their energies agreed within 0.13 meV per atom in nine of ten, but about one magnetic run in fifty ended in another state."}, "notes": ["A learned potential took the relaxation's first steps, and DFT finished it. No distortion of lower symmetry was looked for, except any that an order of spins or orbitals brings, so the crystal may be unstable against one.", "The values with spin–orbit coupling rest on a further run, with no atom moved. All the others leave it out.", "The hull is built from a list of measured and predicted phases of these elements, in the same method. Most of those were relaxed by a learned potential and then loosely by DFT, which in a few left the potential's cell as it was.", "In our tests the cohesive energies of 22 transition metals missed by 0.4 eV per atom on average, and a compound carries its elements' errors in proportion.", "The states at the Fermi level are averaged over about 0.1 eV.", "A label such as Pd1 counts that element's sites, in the structure's order.", "The formation energy is relative to fcc Pd (ferromagnetic in r²SCAN, unlike the real metal; the moments lower that metal by about 10 meV per Pd atom), fcc Cu and trigonal Te."], "structure": {"cell": {"a": 4.037, "b": 7.578, "c": 11.853}, "sites": [["Pd", "4g", 0, 0.2694, 0], ["Pd", "4i", 0, 0, 0.1506], ["Pd", "8l", 0, 0.2435, 0.3391], ["Cu", "2b", 0, 0.5, 0.5], ["Te", "4j", 0.5, 0, 0.3284]], "relaxed_in": "r²SCAN", "before_relaxation": {"source": "a calculated one from the Alexandria database", "space_group": "Immm", "cell": {"a": 4.061, "b": 7.653, "c": 12.02}, "sites": [["Pd", "4g", 0, 0.2686, 0], ["Pd", "4i", 0, 0, 0.1521], ["Pd", "8l", 0, 0.2429, 0.3388], ["Cu", "2b", 0, 0.5, 0.5], ["Te", "4j", 0.5, 0, 0.3291]]}}, "values": {"formation_energy_eV_per_atom": -0.202, "energy_above_hull_meV_per_atom": 28, "cohesive_energy_eV_per_atom": 3.95, "band_gap_eV": 0.0, "states_at_fermi_level_per_eV_per_atom": 0.38, "unenhanced_sommerfeld_coefficient_mJ_per_K2_per_mol_of_atoms": 0.9, "density_g_per_cm3": 10.72, "volume_Å3_per_atom": 16.48, "magnetic_order": "none", "formation_energy_with_spin_orbit_eV_per_atom": -0.193, "band_gap_with_spin_orbit_eV": 0.0, "states_at_fermi_level_with_spin_orbit_per_eV_per_atom": 0.38, "dimensions_of_bonding": 3, "is_polar": false, "nearest_neighbours_Å": {"Pd–Te": 2.68, "Pd–Cu": 2.69}, "neighbours": {"Pd1": "2 Te at 2.68 Å, 6 Pd (2 at 2.71 and 4 at 2.78 Å) and 2 Cu at 2.87 Å", "Pd2": "2 Cu at 2.69 Å, 8 Pd (2 at 2.71, 4 at 2.81 and 2 at 2.90 Å) and 2 Te at 2.92 Å", "Pd3": "1 Cu at 2.72 Å, 3 Te (2 at 2.74 and 1 at 2.78 Å) and 7 Pd at 2.78 to 2.92 Å", "Cu": "12 Pd (4 at 2.69, 4 at 2.72 and 4 at 2.87 Å) [cuboctahedron]", "Te": "10 Pd at 2.68 to 2.92 Å"}, "lowest_mixture_of_other_formulas": [{"formula": "Pd5Te", "space_group": "C2/m", "share_of_atoms": 0.623, "formation_energy_eV_per_atom": -0.208, "structure_is_by_analogy": true}, {"formula": "Pd3Te2", "space_group": "R32", "share_of_atoms": 0.195, "formation_energy_eV_per_atom": -0.398, "structure_is_from": "OQMD"}, {"formula": "PdCu", "space_group": "Pm-3m", "share_of_atoms": 0.182, "formation_energy_eV_per_atom": -0.124, "structure_is_from": "the Materials Project"}], "energy_above_that_mixture_meV_per_atom": 28}, "notes_on_the_results": {"notes": ["Through its 2 Te, Pd1 shares an edge with 1 Pd, and corners with 16 Pd (Pd–Te–Pd 62 to 176°). Through its 2 Te, Pd2 shares edges with 2 Pd, and corners with 14 Pd (Pd–Te–Pd 59 to 123°). Through its 3 Te, Pd3 shares edges with 4 Pd, and corners with 19 Pd (Pd–Te–Pd 59 to 176°). That count leaves out Cu.", "Another structure of this formula, one from Alexandria in space group C2/m, lies 1 meV per atom below the crystal, which counts as a tie, and has nearly the same volume.", "No lower state came from starting with parallel spins."]}, "run_times": {"relaxation_and_ground_state": ["The learned potential PET-MAD, first guess at the structure, which DFT may not use (11 atoms): 9 s on 4 vCPUs (AMD EPYC).", "r²SCAN single point, 5 runs (11 atoms): from 14 s (189 k-points, light settings) to 33 s (540 k-points) on 4 vCPUs (Intel Xeon), summing to 1.9 min.", "r²SCAN relaxation (11 atoms, 189 k-points, 5 steps): 12 s on 16 vCPUs (AMD EPYC).", "r²SCAN single point with band energies (11 atoms, 288 k-points, bands at 192 k-points): 27 s on 16 vCPUs (Intel Xeon).", "r²SCAN single point with density of states (11 atoms, 128 k-points, 1,024-point k-mesh for the density of states): 12 s on 16 vCPUs (Intel Xeon).", "r²SCAN+SOC single point with density of states (11 atoms, 128 k-points, 1,024-point k-mesh for the density of states): 63 s on 16 vCPUs (Intel Xeon).", "Together these used 38 vCPU-minutes."]}}